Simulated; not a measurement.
{"material": "amorphous Lu₀.₆Hf₀.₄O₁.₇ on GaN", "family": "amorphous insulators on GaN and silicon carbide", "design": {"channel": "GaN", "host": "Lu", "guest": "Hf", "share": 0.4, "nitrogen": 0}, "what": "one periodic stack of amorphous Lu₀.₆Hf₀.₄O₁.₇ and GaN(0001), with two interfaces", "formula": "Ga120Hf16Lu24H18N120O77", "method": "Quenched from the melt with the learned potential PET-MAD, and partly relaxed in r²SCAN with the channel's inner planes held. The barriers use this stack's line-up, HSE06 edges for the channel, and dielectric-dependent PBE0 edges for the vibrating glass. The channel is two mirrored halves, whose backs are capped with hydrogen and face each other across a gap.", "check_against_measurements": {"summary": "Barriers for holes were compared with 18 photoemission values from three groups, mostly of simple oxides on GaN. A change of insulator within one group's values was 0.63 eV off, against 1.03 eV for predicting no change, but among the metal oxides alone it was hardly better than predicting no change. Barriers for electrons failed the same check (1.6 eV off, no better than no change), and oxynitrides, the interface's own dipole and the other properties are unchecked.", "properties": {"barrier for holes": {"bar": "missed, with an error in a change of 0.63 eV, where 0.5 was allowed and predicting no change gives 1.03", "least_change_taken_as_resolved": "0.65 eV"}}, "failed": {"barrier for electrons": "an error in a change of 1.63 eV, against a bar of 0.50 and 1.60 for predicting no change"}}, "known_limit": "Against 12 measured cases on GaN and SiC, ten of this method's conduction edges were within about 0.8 eV, as often high as low. MgO's was about 3 eV too low, and that of an oxide of Al and Ti 1.5 eV too high. So a change in the barrier for electrons between insulators was no better than predicting none.", "caveats": ["By our own rule, a cell is partly crystallised if its cations' strongest Bragg peak is over half a perfect crystal's. Glassy ones have 0.15 to 0.4 of it, and some lie between.", "The hybrid's gaps of these glasses can miss those of real films by about 2 eV either way. Silica's is 9.9 eV against a measured 8.9 (Afanas'ev and Stesmans, 2000), and MgO's barriers on GaN are 2.3 eV for holes and 0.1 for electrons, against a measured 1.2 and 2.8 (Supardan and colleagues, 2019)."], "quench_ps": 13.8, "partly_crystallised": false, "strongest_bragg_peak_of_the_cations": 0.265, "barriers_ev": {"electrons": 1.55, "holes": 1.305}, "r2scan_gap_at_one_k_point_ev": 2.386, "largest_force_left_ev_angstrom": 0.112, "structure_from_learned_potential": {"lattice_angstrom": [[9.567, 5.524, 0.0], [-9.567, 5.524, 0.0], [0.0, 0.0, 45.456]], "sites_fractional": [["Ga", 0.9988, 0.4945, 0.6184], ["Ga", 0.1696, 0.8293, 0.6188], ["Ga", 0.0013, 0.9957, 0.6187], ["Ga", 0.1663, 0.3291, 0.6184], ["Ga", 0.3332, 0.6662, 0.6168], ["Ga", 0.3308, 0.1649, 0.6156], ["Ga", 0.5045, 0.4984, 0.618], ["Ga", 0.6644, 0.8262, 0.6145], ["Ga", 0.5015, 0.9991, 0.6162], ["Ga", 0.6627, 0.326, 0.6132], ["Ga", 0.834, 0.6641, 0.6154], ["Ga", 0.8348, 0.1625, 0.6162], ["N", 0.1639, 0.6615, 0.6035], ["N", 0.3329, 0.9976, 0.6034], ["N", 0.1639, 0.1642, 0.6034], ["N", 0.3337, 0.4968, 0.6046], ["N", 0.4978, 0.8316, 0.6023], ["N", 0.4965, 0.3308, 0.6019], ["N", 0.6673, 0.6612, 0.6016], ["N", 0.8356, 0.9946, 0.6031], ["N", 0.6685, 0.1615, 0.6016], ["N", 0.8334, 0.4959, 0.6029], ["N", 0.0036, 0.8314, 0.6037], ["N", 0.0028, 0.3309, 0.6035], ["Ga", 0.166, 0.666, 0.5605], ["Ga", 0.333, 0.9992, 0.5602], ["Ga", 0.1657, 0.1665, 0.5602], ["Ga", 0.3333, 0.4993, 0.5608], ["Ga", 0.4993, 0.8331, 0.5596], ["Ga", 0.4991, 0.3336, 0.5594], ["Ga", 0.6665, 0.6654, 0.5594], ["Ga", 0.8344, 0.9995, 0.5601], ["Ga", 0.667, 0.1654, 0.5592], ["Ga", 0.8343, 0.4999, 0.5599], ["Ga", 0.0011, 0.8338, 0.5605], ["Ga", 0.0009, 0.3335, 0.5604], ["N", 0.0, 0.5, 0.546], ["N", 0.1667, 0.8333, 0.546], ["N", 0.0, 0.0, 0.546], ["N", 0.1667, 0.3333, 0.546], ["N", 0.3333, 0.6667, 0.546], ["N", 0.3333, 0.1667, 0.546], ["N", 0.5, 0.5, 0.546], ["N", 0.6667, 0.8333, 0.546], ["N", 0.5, 0.0, 0.546], ["N", 0.6667, 0.3333, 0.546], ["N", 0.8333, 0.6667, 0.546], ["N", 0.8333, 0.1667, 0.546], ["Ga", 0.0, 0.5, 0.503], ["Ga", 0.1667, 0.8333, 0.503], ["Ga", 0.0, 0.0, 0.503], ["Ga", 0.1667, 0.3333, 0.503], ["Ga", 0.3333, 0.6667, 0.503], ["Ga", 0.3333, 0.1667, 0.503], ["Ga", 0.5, 0.5, 0.503], ["Ga", 0.6667, 0.8333, 0.503], ["Ga", 0.5, 0.0, 0.503], ["Ga", 0.6667, 0.3333, 0.503], ["Ga", 0.8333, 0.6667, 0.503], ["Ga", 0.8333, 0.1667, 0.503], ["N", 0.1667, 0.6667, 0.4889], ["N", 0.3333, 1.0, 0.4889], ["N", 0.1667, 0.1667, 0.4889], ["N", 0.3333, 0.5, 0.4889], ["N", 0.5, 0.8333, 0.4889], ["N", 0.5, 0.3333, 0.4889], ["N", 0.6667, 0.6667, 0.4889], ["N", 0.8333, 1.0, 0.4889], ["N", 0.6667, 0.1667, 0.4889], ["N", 0.8333, 0.5, 0.4889], ["N", 0.0, 0.8333, 0.4889], ["N", 1.0, 0.3333, 0.4889], ["Ga", 0.1667, 0.6667, 0.4458], ["Ga", 0.3333, 1.0, 0.4458], ["Ga", 0.1667, 0.1667, 0.4458], ["Ga", 0.3333, 0.5, 0.4458], ["Ga", 0.5, 0.8333, 0.4458], ["Ga", 0.5, 0.3333, 0.4458], ["Ga", 0.6667, 0.6667, 0.4458], ["Ga", 0.8333, 1.0, 0.4458], ["Ga", 0.6667, 0.1667, 0.4458], ["Ga", 0.8333, 0.5, 0.4458], ["Ga", 0.0, 0.8333, 0.4458], ["Ga", 1.0, 0.3333, 0.4458], ["N", 0.0, 0.5, 0.4318], ["N", 0.1667, 0.8333, 0.4318], ["N", 0.0, 0.0, 0.4318], ["N", 0.1667, 0.3333, 0.4318], ["N", 0.3333, 0.6667, 0.4318], ["N", 0.3333, 0.1667, 0.4318], ["N", 0.5, 0.5, 0.4318], ["N", 0.6667, 0.8333, 0.4318], ["N", 0.5, 0.0, 0.4318], ["N", 0.6667, 0.3333, 0.4318], ["N", 0.8333, 0.6667, 0.4318], ["N", 0.8333, 0.1667, 0.4318], ["Ga", 0.0, 0.5, 0.3887], ["Ga", 0.1667, 0.8333, 0.3887], ["Ga", 0.0, 0.0, 0.3887], ["Ga", 0.1667, 0.3333, 0.3887], ["Ga", 0.3333, 0.6667, 0.3887], ["Ga", 0.3333, 0.1667, 0.3887], ["Ga", 0.5, 0.5, 0.3887], ["Ga", 0.6667, 0.8333, 0.3887], ["Ga", 0.5, 0.0, 0.3887], ["Ga", 0.6667, 0.3333, 0.3887], ["Ga", 0.8333, 0.6667, 0.3887], ["Ga", 0.8333, 0.1667, 0.3887], ["N", 0.1667, 0.6667, 0.3746], ["N", 0.3333, 1.0, 0.3746], ["N", 0.1667, 0.1667, 0.3746], ["N", 0.3333, 0.5, 0.3746], ["N", 0.5, 0.8333, 0.3746], ["N", 0.5, 0.3333, 0.3746], ["N", 0.6667, 0.6667, 0.3746], ["N", 0.8333, 1.0, 0.3746], ["N", 0.6667, 0.1667, 0.3746], ["N", 0.8333, 0.5, 0.3746], ["N", 0.0, 0.8333, 0.3746], ["N", 1.0, 0.3333, 0.3746], ["H", 0.3333, 1.0, 0.3522], ["H", 0.1667, 0.1667, 0.3522], ["H", 0.3333, 0.5, 0.3522], ["H", 0.5, 0.8333, 0.3522], ["H", 0.6667, 0.6667, 0.3522], ["H", 0.6667, 0.1667, 0.3522], ["H", 0.8333, 0.5, 0.3522], ["H", 0.0, 0.8333, 0.3522], ["H", 1.0, 0.3333, 0.3522], ["Ga", 0.9948, 0.4989, 0.9997], ["Ga", 0.166, 0.832, 0.9997], ["Ga", 0.0024, 0.9982, 0.9988], ["Ga", 0.1623, 0.3303, 0.0002], ["Ga", 0.3292, 0.6642, 0.0012], ["Ga", 0.3344, 0.171, 0.0007], ["Ga", 0.5001, 0.5021, 0.0018], ["Ga", 0.6695, 0.8336, 0.0006], ["Ga", 0.4988, 0.0015, 0.0001], ["Ga", 0.6632, 0.3331, 0.002], ["Ga", 0.8322, 0.6682, 0.0006], ["Ga", 0.8322, 0.1635, 0.9996], ["N", 0.1627, 0.6641, 0.014], ["N", 0.3319, 0.0007, 0.0138], ["N", 0.165, 0.1668, 0.0144], ["N", 0.3299, 0.4977, 0.0141], ["N", 0.4984, 0.8321, 0.0139], ["N", 0.4997, 0.3352, 0.0155], ["N", 0.6669, 0.6676, 0.015], ["N", 0.836, 0.9999, 0.0139], ["N", 0.6666, 0.1667, 0.0139], ["N", 0.8313, 0.5004, 0.0144], ["N", 0.9996, 0.8322, 0.0141], ["N", 0.9974, 0.3337, 0.0138], ["Ga", 0.1659, 0.6664, 0.0571], ["Ga", 0.3331, 1.0, 0.0569], ["Ga", 0.1661, 0.1664, 0.057], ["Ga", 0.3326, 0.4994, 0.0572], ["Ga", 0.5001, 0.8333, 0.057], ["Ga", 0.4998, 0.3333, 0.0579], ["Ga", 0.6671, 0.6671, 0.0576], ["Ga", 0.8344, 0.0002, 0.0568], ["Ga", 0.6669, 0.1664, 0.0571], ["Ga", 0.8336, 0.5004, 0.0573], ["Ga", 0.0001, 0.8337, 0.0569], ["Ga", 0.9997, 0.3335, 0.0568], ["N", 0.0, 0.5, 0.0712], ["N", 0.1667, 0.8333, 0.0712], ["N", 0.0, 0.0, 0.0712], ["N", 0.1667, 0.3333, 0.0712], ["N", 0.3333, 0.6667, 0.0712], ["N", 0.3333, 0.1667, 0.0712], ["N", 0.5, 0.5, 0.0712], ["N", 0.6667, 0.8333, 0.0712], ["N", 0.5, 0.0, 0.0712], ["N", 0.6667, 0.3333, 0.0712], ["N", 0.8333, 0.6667, 0.0712], ["N", 0.8333, 0.1667, 0.0712], ["Ga", 0.0, 0.5, 0.1143], ["Ga", 0.1667, 0.8333, 0.1143], ["Ga", 0.0, 0.0, 0.1143], ["Ga", 0.1667, 0.3333, 0.1143], ["Ga", 0.3333, 0.6667, 0.1143], ["Ga", 0.3333, 0.1667, 0.1143], ["Ga", 0.5, 0.5, 0.1143], ["Ga", 0.6667, 0.8333, 0.1143], ["Ga", 0.5, 0.0, 0.1143], ["Ga", 0.6667, 0.3333, 0.1143], ["Ga", 0.8333, 0.6667, 0.1143], ["Ga", 0.8333, 0.1667, 0.1143], ["N", 0.1667, 0.6667, 0.1284], ["N", 0.3333, 1.0, 0.1284], ["N", 0.1667, 0.1667, 0.1284], ["N", 0.3333, 0.5, 0.1284], ["N", 0.5, 0.8333, 0.1284], ["N", 0.5, 0.3333, 0.1284], ["N", 0.6667, 0.6667, 0.1284], ["N", 0.8333, 1.0, 0.1284], ["N", 0.6667, 0.1667, 0.1284], ["N", 0.8333, 0.5, 0.1284], ["N", 0.0, 0.8333, 0.1284], ["N", 1.0, 0.3333, 0.1284], ["Ga", 0.1667, 0.6667, 0.1714], ["Ga", 0.3333, 1.0, 0.1714], ["Ga", 0.1667, 0.1667, 0.1714], ["Ga", 0.3333, 0.5, 0.1714], ["Ga", 0.5, 0.8333, 0.1714], ["Ga", 0.5, 0.3333, 0.1714], ["Ga", 0.6667, 0.6667, 0.1714], ["Ga", 0.8333, 1.0, 0.1714], ["Ga", 0.6667, 0.1667, 0.1714], ["Ga", 0.8333, 0.5, 0.1714], ["Ga", 0.0, 0.8333, 0.1714], ["Ga", 1.0, 0.3333, 0.1714], ["N", 0.0, 0.5, 0.1855], ["N", 0.1667, 0.8333, 0.1855], ["N", 0.0, 0.0, 0.1855], ["N", 0.1667, 0.3333, 0.1855], ["N", 0.3333, 0.6667, 0.1855], ["N", 0.3333, 0.1667, 0.1855], ["N", 0.5, 0.5, 0.1855], ["N", 0.6667, 0.8333, 0.1855], ["N", 0.5, 0.0, 0.1855], ["N", 0.6667, 0.3333, 0.1855], ["N", 0.8333, 0.6667, 0.1855], ["N", 0.8333, 0.1667, 0.1855], ["Ga", 0.0, 0.5, 0.2285], ["Ga", 0.1667, 0.8333, 0.2285], ["Ga", 0.0, 0.0, 0.2285], ["Ga", 0.1667, 0.3333, 0.2285], ["Ga", 0.3333, 0.6667, 0.2285], ["Ga", 0.3333, 0.1667, 0.2285], ["Ga", 0.5, 0.5, 0.2285], ["Ga", 0.6667, 0.8333, 0.2285], ["Ga", 0.5, 0.0, 0.2285], ["Ga", 0.6667, 0.3333, 0.2285], ["Ga", 0.8333, 0.6667, 0.2285], ["Ga", 0.8333, 0.1667, 0.2285], ["N", 0.1667, 0.6667, 0.2426], ["N", 0.3333, 1.0, 0.2426], ["N", 0.1667, 0.1667, 0.2426], ["N", 0.3333, 0.5, 0.2426], ["N", 0.5, 0.8333, 0.2426], ["N", 0.5, 0.3333, 0.2426], ["N", 0.6667, 0.6667, 0.2426], ["N", 0.8333, 1.0, 0.2426], ["N", 0.6667, 0.1667, 0.2426], ["N", 0.8333, 0.5, 0.2426], ["N", 0.0, 0.8333, 0.2426], ["N", 1.0, 0.3333, 0.2426], ["H", 0.3333, 1.0, 0.2651], ["H", 0.1667, 0.1667, 0.2651], ["H", 0.3333, 0.5, 0.2651], ["H", 0.5, 0.8333, 0.2651], ["H", 0.6667, 0.6667, 0.2651], ["H", 0.6667, 0.1667, 0.2651], ["H", 0.8333, 0.5, 0.2651], ["H", 0.0, 0.8333, 0.2651], ["H", 1.0, 0.3333, 0.2651], ["O", 0.8995, 0.4131, 0.7194], ["O", 0.5215, 0.4152, 0.9027], ["Lu", 0.6848, 0.687, 0.6848], ["O", 0.4542, 0.3778, 0.78], ["Lu", 0.2171, 0.0162, 0.9351], ["O", 0.1079, 0.7157, 0.7144], ["O", 0.6988, 0.8995, 0.8141], ["Hf", 0.4267, 0.4939, 0.81], ["O", 0.9711, 0.4646, 0.6588], ["O", 0.498, 0.1693, 0.7548], ["Lu", 0.991, 0.1404, 0.9323], ["O", 0.7998, 0.8942, 0.7011], ["O", 0.9484, 0.8876, 0.8256], ["O", 0.837, 0.1496, 0.656], ["Lu", 0.785, 0.4975, 0.8016], ["O", 0.6231, 0.3004, 0.7069], ["O", 0.7339, 0.4406, 0.7558], ["O", 0.6899, 0.2735, 0.8065], ["O", 0.6619, 0.8326, 0.9603], ["Hf", 0.2926, 0.0286, 0.7418], ["Hf", 0.0852, 0.8662, 0.7958], ["O", 0.8973, 0.0529, 0.8862], ["O", 0.1485, 0.0989, 0.8514], ["Lu", 0.6375, 0.8447, 0.8583], ["Lu", 0.8662, 0.0283, 0.7372], ["O", 0.3049, 0.5004, 0.9071], ["Hf", 0.5021, 0.0281, 0.8771], ["O", 0.0258, 0.0044, 0.9586], ["O", 0.6362, 0.3045, 0.653], ["Lu", 0.0142, 0.8115, 0.6856], ["O", 0.9267, 0.1918, 0.8256], ["O", 0.9809, 0.4992, 0.9582], ["O", 0.3466, 0.2194, 0.7134], ["O", 0.1361, 0.785, 0.8289], ["Lu", 0.3323, 0.7892, 0.808], ["O", 0.8418, 0.1675, 0.9591], ["O", 0.5013, 0.9914, 0.9597], ["Hf", 0.9518, 0.5938, 0.7422], ["O", 0.9607, 0.9833, 0.775], ["O", 0.4384, 0.1115, 0.8472], ["Lu", 0.6683, 0.972, 0.6797], ["O", 0.8346, 0.6319, 0.7115], ["O", 0.3263, 0.1683, 0.657], ["O", 0.7661, 0.7677, 0.8742], ["Lu", 0.9927, 0.6845, 0.9316], ["O", 0.6809, 0.0622, 0.8517], ["Hf", 0.6624, 0.4955, 0.9381], ["O", 0.1583, 0.8262, 0.9593], ["O", 0.3236, 0.6616, 0.6576], ["Lu", 0.4676, 0.6972, 0.742], ["O", 0.2726, 0.5947, 0.7141], ["Lu", 0.4639, 0.1948, 0.8036], ["Lu", 0.6458, 0.5472, 0.8635], ["Hf", 0.9731, 0.9297, 0.8703], ["O", 0.0476, 0.8487, 0.8987], ["O", 0.2215, 0.8479, 0.7682], ["O", 0.2144, 0.3586, 0.8084], ["Lu", 0.149, 0.4997, 0.9333], ["O", 0.9826, 0.5151, 0.7825], ["O", 0.4981, 0.9932, 0.7969], ["Hf", 0.0337, 0.6168, 0.8586], ["O", 0.6589, 0.6082, 0.8087], ["O", 0.822, 0.6587, 0.9594], ["O", 0.1147, 0.9825, 0.7176], ["Lu", 0.7985, 0.3033, 0.934], ["O", 0.1774, 0.8152, 0.6594], ["O", 0.8343, 0.6594, 0.6566], ["O", 0.365, 0.9814, 0.7066], ["O", 0.0495, 0.1973, 0.7136], ["Hf", 0.6979, 0.0873, 0.8063], ["O", 0.8438, 0.5783, 0.8462], ["Hf", 0.4762, 0.1573, 0.6788], ["O", 0.9101, 0.7115, 0.776], ["Lu", 0.3435, 0.5066, 0.6808], ["O", 0.661, 0.3439, 0.9607], ["O", 0.4878, 0.6201, 0.8509], ["O", 0.9448, 0.4081, 0.8522], ["O", 0.693, 0.1862, 0.8959], ["O", 0.1314, 0.6348, 0.8977], ["Hf", 0.1629, 0.1451, 0.6879], ["O", 0.1549, 0.3326, 0.9585], ["Hf", 0.7183, 0.2509, 0.7419], ["O", 0.4234, 0.8446, 0.8509], ["Hf", 0.865, 0.215, 0.8706], ["O", 0.5064, 0.0109, 0.6575], ["O", 0.4925, 0.838, 0.7082], ["Lu", 0.7979, 0.4642, 0.6787], ["O", 0.191, 0.1735, 0.9099], ["Lu", 0.3452, 0.2081, 0.8732], ["O", 0.4679, 0.3667, 0.8389], ["O", 0.5149, 0.5095, 0.6586], ["Hf", 0.7784, 0.8037, 0.7907], ["Hf", 0.2939, 0.768, 0.6915], ["O", 0.6848, 0.8187, 0.7559], ["O", 0.3751, 0.0613, 0.9023], ["Lu", 0.3388, 0.3589, 0.934], ["Lu", 0.0529, 0.4112, 0.8115], ["O", 0.3406, 0.1934, 0.961], ["O", 0.7994, 0.1537, 0.7677], ["O", 0.5133, 0.8462, 0.9001], ["O", 0.9754, 0.3148, 0.9085], ["Lu", 0.3314, 0.6442, 0.8747], ["O", 0.3959, 0.6457, 0.7881], ["O", 0.1671, 0.3193, 0.662], ["O", 0.7628, 0.1401, 0.7122], ["O", 0.8121, 0.5092, 0.9102], ["Lu", 0.525, 0.3872, 0.7371], ["Lu", 0.965, 0.2986, 0.687], ["O", 0.5096, 0.5055, 0.9612], ["O", 0.5103, 0.5583, 0.7168], ["O", 0.6413, 0.8026, 0.6538], ["O", 0.1908, 0.5901, 0.8377], ["Lu", 0.0828, 0.1349, 0.8102], ["Hf", 0.5016, 0.8301, 0.9438], ["O", 0.3264, 0.6647, 0.9597], ["O", 0.0352, 0.9944, 0.6593], ["O", 0.2339, 0.0738, 0.7879]]}, "structure_after_r2scan": {"lattice_angstrom": [[9.567, 5.524, 0.0], [-9.567, 5.524, 0.0], [0.0, 0.0, 45.456]], "sites_fractional": [["Ga", 0.9997, 0.4958, 0.6181], ["Ga", 0.171, 0.8309, 0.6189], ["Ga", 0.0034, 0.9978, 0.6187], ["Ga", 0.1682, 0.3316, 0.6185], ["Ga", 0.3345, 0.668, 0.6172], ["Ga", 0.3325, 0.1664, 0.6157], ["Ga", 0.5056, 0.5006, 0.6183], ["Ga", 0.6657, 0.8282, 0.6147], ["Ga", 0.5029, 0.001, 0.6165], ["Ga", 0.664, 0.3282, 0.6133], ["Ga", 0.8352, 0.6662, 0.6156], ["Ga", 0.8362, 0.1642, 0.6161], ["N", 0.1654, 0.6632, 0.6036], ["N", 0.3343, 0.9992, 0.6034], ["N", 0.1657, 0.1663, 0.6034], ["N", 0.3351, 0.4992, 0.6046], ["N", 0.499, 0.8334, 0.6025], ["N", 0.4977, 0.3328, 0.602], ["N", 0.6685, 0.6631, 0.6017], ["N", 0.8373, 0.9962, 0.6031], ["N", 0.6697, 0.1635, 0.6016], ["N", 0.8346, 0.4979, 0.6028], ["N", 0.0052, 0.8331, 0.6038], ["N", 0.0043, 0.3326, 0.6034], ["Ga", 0.1662, 0.6663, 0.5607], ["Ga", 0.3332, 0.9994, 0.5604], ["Ga", 0.1659, 0.1668, 0.5604], ["Ga", 0.3335, 0.4997, 0.561], ["Ga", 0.4994, 0.8334, 0.5599], ["Ga", 0.4992, 0.3339, 0.5596], ["Ga", 0.6666, 0.6656, 0.5596], ["Ga", 0.8346, 0.9996, 0.5603], ["Ga", 0.667, 0.1656, 0.5594], ["Ga", 0.8343, 0.5003, 0.5599], ["Ga", 0.0013, 0.834, 0.5606], ["Ga", 0.0011, 0.3338, 0.5604], ["N", 0.0, 0.5, 0.546], ["N", 0.1667, 0.8333, 0.546], ["N", 0.0, 0.0, 0.546], ["N", 0.1667, 0.3333, 0.546], ["N", 0.3333, 0.6667, 0.546], ["N", 0.3333, 0.1667, 0.546], ["N", 0.5, 0.5, 0.546], ["N", 0.6667, 0.8333, 0.546], ["N", 0.5, 0.0, 0.546], ["N", 0.6667, 0.3333, 0.546], ["N", 0.8333, 0.6667, 0.546], ["N", 0.8333, 0.1667, 0.546], ["Ga", 0.0, 0.5, 0.503], ["Ga", 0.1667, 0.8333, 0.503], ["Ga", 0.0, 0.0, 0.503], ["Ga", 0.1667, 0.3333, 0.503], ["Ga", 0.3333, 0.6667, 0.503], ["Ga", 0.3333, 0.1667, 0.503], ["Ga", 0.5, 0.5, 0.503], ["Ga", 0.6667, 0.8333, 0.503], ["Ga", 0.5, 0.0, 0.503], ["Ga", 0.6667, 0.3333, 0.503], ["Ga", 0.8333, 0.6667, 0.503], ["Ga", 0.8333, 0.1667, 0.503], ["N", 0.1667, 0.6667, 0.4889], ["N", 0.3333, 1.0, 0.4889], ["N", 0.1667, 0.1667, 0.4889], ["N", 0.3333, 0.5, 0.4889], ["N", 0.5, 0.8333, 0.4889], ["N", 0.5, 0.3333, 0.4889], ["N", 0.6667, 0.6667, 0.4889], ["N", 0.8333, 1.0, 0.4889], ["N", 0.6667, 0.1667, 0.4889], ["N", 0.8333, 0.5, 0.4889], ["N", 0.0, 0.8333, 0.4889], ["N", 1.0, 0.3333, 0.4889], ["Ga", 0.1667, 0.6667, 0.4458], ["Ga", 0.3333, 1.0, 0.4458], ["Ga", 0.1667, 0.1667, 0.4458], ["Ga", 0.3333, 0.5, 0.4458], ["Ga", 0.5, 0.8333, 0.4458], ["Ga", 0.5, 0.3333, 0.4458], ["Ga", 0.6667, 0.6667, 0.4458], ["Ga", 0.8333, 1.0, 0.4458], ["Ga", 0.6667, 0.1667, 0.4458], ["Ga", 0.8333, 0.5, 0.4458], ["Ga", 0.0, 0.8333, 0.4458], ["Ga", 1.0, 0.3333, 0.4458], ["N", 0.0, 0.5, 0.4318], ["N", 0.1667, 0.8333, 0.4318], ["N", 0.0, 0.0, 0.4318], ["N", 0.1667, 0.3333, 0.4318], ["N", 0.3333, 0.6667, 0.4318], ["N", 0.3333, 0.1667, 0.4318], ["N", 0.5, 0.5, 0.4318], ["N", 0.6667, 0.8333, 0.4318], ["N", 0.5, 0.0, 0.4318], ["N", 0.6667, 0.3333, 0.4318], ["N", 0.8333, 0.6667, 0.4318], ["N", 0.8333, 0.1667, 0.4318], ["Ga", 0.0, 0.5, 0.3887], ["Ga", 0.1667, 0.8333, 0.3887], ["Ga", 0.0, 0.0, 0.3887], ["Ga", 0.1667, 0.3333, 0.3887], ["Ga", 0.3333, 0.6667, 0.3887], ["Ga", 0.3333, 0.1667, 0.3887], ["Ga", 0.5, 0.5, 0.3887], ["Ga", 0.6667, 0.8333, 0.3887], ["Ga", 0.5, 0.0, 0.3887], ["Ga", 0.6667, 0.3333, 0.3887], ["Ga", 0.8333, 0.6667, 0.3887], ["Ga", 0.8333, 0.1667, 0.3887], ["N", 0.1667, 0.6667, 0.3746], ["N", 0.3333, 1.0, 0.3746], ["N", 0.1667, 0.1667, 0.3746], ["N", 0.3333, 0.5, 0.3746], ["N", 0.5, 0.8333, 0.3746], ["N", 0.5, 0.3333, 0.3746], ["N", 0.6667, 0.6667, 0.3746], ["N", 0.8333, 1.0, 0.3746], ["N", 0.6667, 0.1667, 0.3746], ["N", 0.8333, 0.5, 0.3746], ["N", 0.0, 0.8333, 0.3746], ["N", 1.0, 0.3333, 0.3746], ["H", 0.3333, 1.0, 0.3522], ["H", 0.1667, 0.1667, 0.3522], ["H", 0.3333, 0.5, 0.3522], ["H", 0.5, 0.8333, 0.3522], ["H", 0.6667, 0.6667, 0.3522], ["H", 0.6667, 0.1667, 0.3522], ["H", 0.8333, 0.5, 0.3522], ["H", 0.0, 0.8333, 0.3522], ["H", 1.0, 0.3333, 0.3522], ["Ga", 0.9943, 0.5018, 0.9993], ["Ga", 0.1662, 0.8344, 0.9993], ["Ga", 0.0031, 0.0004, 0.9985], ["Ga", 0.1624, 0.333, 0.0001], ["Ga", 0.3299, 0.6667, 0.0013], ["Ga", 0.3346, 0.1739, 0.0007], ["Ga", 0.5006, 0.5044, 0.0021], ["Ga", 0.6695, 0.8351, 0.0006], ["Ga", 0.4992, 0.0042, 0.0003], ["Ga", 0.6637, 0.3354, 0.0022], ["Ga", 0.8325, 0.6703, 0.0009], ["Ga", 0.8328, 0.1642, 0.0002], ["N", 0.1627, 0.6662, 0.0138], ["N", 0.332, 0.003, 0.0137], ["N", 0.165, 0.1693, 0.0144], ["N", 0.3304, 0.4999, 0.0141], ["N", 0.499, 0.8348, 0.0141], ["N", 0.5005, 0.3376, 0.0156], ["N", 0.6673, 0.6697, 0.0152], ["N", 0.8364, 0.0007, 0.014], ["N", 0.6674, 0.1691, 0.014], ["N", 0.8315, 0.5024, 0.0146], ["N", 0.0003, 0.8344, 0.0141], ["N", 0.9974, 0.3362, 0.0137], ["Ga", 0.1656, 0.6667, 0.0569], ["Ga", 0.3329, 0.0002, 0.0567], ["Ga", 0.166, 0.1668, 0.0569], ["Ga", 0.3325, 0.4996, 0.0572], ["Ga", 0.5001, 0.8336, 0.057], ["Ga", 0.4998, 0.3335, 0.0578], ["Ga", 0.6672, 0.6674, 0.0576], ["Ga", 0.8344, 0.0002, 0.0568], ["Ga", 0.6669, 0.1667, 0.0571], ["Ga", 0.8337, 0.5007, 0.0573], ["Ga", 0.0003, 0.834, 0.0568], ["Ga", 0.9998, 0.3341, 0.0567], ["N", 0.0, 0.5, 0.0712], ["N", 0.1667, 0.8333, 0.0712], ["N", 0.0, 0.0, 0.0712], ["N", 0.1667, 0.3333, 0.0712], ["N", 0.3333, 0.6667, 0.0712], ["N", 0.3333, 0.1667, 0.0712], ["N", 0.5, 0.5, 0.0712], ["N", 0.6667, 0.8333, 0.0712], ["N", 0.5, 0.0, 0.0712], ["N", 0.6667, 0.3333, 0.0712], ["N", 0.8333, 0.6667, 0.0712], ["N", 0.8333, 0.1667, 0.0712], ["Ga", 0.0, 0.5, 0.1143], ["Ga", 0.1667, 0.8333, 0.1143], ["Ga", 0.0, 0.0, 0.1143], ["Ga", 0.1667, 0.3333, 0.1143], ["Ga", 0.3333, 0.6667, 0.1143], ["Ga", 0.3333, 0.1667, 0.1143], ["Ga", 0.5, 0.5, 0.1143], ["Ga", 0.6667, 0.8333, 0.1143], ["Ga", 0.5, 0.0, 0.1143], ["Ga", 0.6667, 0.3333, 0.1143], ["Ga", 0.8333, 0.6667, 0.1143], ["Ga", 0.8333, 0.1667, 0.1143], ["N", 0.1667, 0.6667, 0.1284], ["N", 0.3333, 1.0, 0.1284], ["N", 0.1667, 0.1667, 0.1284], ["N", 0.3333, 0.5, 0.1284], ["N", 0.5, 0.8333, 0.1284], ["N", 0.5, 0.3333, 0.1284], ["N", 0.6667, 0.6667, 0.1284], ["N", 0.8333, 1.0, 0.1284], ["N", 0.6667, 0.1667, 0.1284], ["N", 0.8333, 0.5, 0.1284], ["N", 0.0, 0.8333, 0.1284], ["N", 1.0, 0.3333, 0.1284], ["Ga", 0.1667, 0.6667, 0.1714], ["Ga", 0.3333, 1.0, 0.1714], ["Ga", 0.1667, 0.1667, 0.1714], ["Ga", 0.3333, 0.5, 0.1714], ["Ga", 0.5, 0.8333, 0.1714], ["Ga", 0.5, 0.3333, 0.1714], ["Ga", 0.6667, 0.6667, 0.1714], ["Ga", 0.8333, 1.0, 0.1714], ["Ga", 0.6667, 0.1667, 0.1714], ["Ga", 0.8333, 0.5, 0.1714], ["Ga", 0.0, 0.8333, 0.1714], ["Ga", 1.0, 0.3333, 0.1714], ["N", 0.0, 0.5, 0.1855], ["N", 0.1667, 0.8333, 0.1855], ["N", 0.0, 0.0, 0.1855], ["N", 0.1667, 0.3333, 0.1855], ["N", 0.3333, 0.6667, 0.1855], ["N", 0.3333, 0.1667, 0.1855], ["N", 0.5, 0.5, 0.1855], ["N", 0.6667, 0.8333, 0.1855], ["N", 0.5, 0.0, 0.1855], ["N", 0.6667, 0.3333, 0.1855], ["N", 0.8333, 0.6667, 0.1855], ["N", 0.8333, 0.1667, 0.1855], ["Ga", 0.0, 0.5, 0.2285], ["Ga", 0.1667, 0.8333, 0.2285], ["Ga", 0.0, 0.0, 0.2285], ["Ga", 0.1667, 0.3333, 0.2285], ["Ga", 0.3333, 0.6667, 0.2285], ["Ga", 0.3333, 0.1667, 0.2285], ["Ga", 0.5, 0.5, 0.2285], ["Ga", 0.6667, 0.8333, 0.2285], ["Ga", 0.5, 0.0, 0.2285], ["Ga", 0.6667, 0.3333, 0.2285], ["Ga", 0.8333, 0.6667, 0.2285], ["Ga", 0.8333, 0.1667, 0.2285], ["N", 0.1667, 0.6667, 0.2426], ["N", 0.3333, 1.0, 0.2426], ["N", 0.1667, 0.1667, 0.2426], ["N", 0.3333, 0.5, 0.2426], ["N", 0.5, 0.8333, 0.2426], ["N", 0.5, 0.3333, 0.2426], ["N", 0.6667, 0.6667, 0.2426], ["N", 0.8333, 1.0, 0.2426], ["N", 0.6667, 0.1667, 0.2426], ["N", 0.8333, 0.5, 0.2426], ["N", 0.0, 0.8333, 0.2426], ["N", 1.0, 0.3333, 0.2426], ["H", 0.3333, 1.0, 0.2651], ["H", 0.1667, 0.1667, 0.2651], ["H", 0.3333, 0.5, 0.2651], ["H", 0.5, 0.8333, 0.2651], ["H", 0.6667, 0.6667, 0.2651], ["H", 0.6667, 0.1667, 0.2651], ["H", 0.8333, 0.5, 0.2651], ["H", 0.0, 0.8333, 0.2651], ["H", 1.0, 0.3333, 0.2651], ["O", 0.9067, 0.4205, 0.7191], ["O", 0.5173, 0.4171, 0.9037], ["Lu", 0.6899, 0.6931, 0.6854], ["O", 0.4688, 0.391, 0.7807], ["Lu", 0.224, 0.024, 0.9348], ["O", 0.1144, 0.7245, 0.7146], ["O", 0.7107, 0.913, 0.8148], ["Hf", 0.4437, 0.5086, 0.8113], ["O", 0.9735, 0.4673, 0.6584], ["O", 0.5068, 0.1794, 0.7549], ["Lu", 0.9964, 0.1463, 0.9319], ["O", 0.808, 0.9016, 0.7009], ["O", 0.964, 0.9036, 0.8257], ["O", 0.8406, 0.1538, 0.6558], ["Lu", 0.7921, 0.5092, 0.8015], ["O", 0.6302, 0.3066, 0.7071], ["O", 0.7432, 0.45, 0.7555], ["O", 0.7008, 0.2855, 0.8059], ["O", 0.6588, 0.8328, 0.9604], ["Hf", 0.3019, 0.04, 0.742], ["Hf", 0.0964, 0.8775, 0.7956], ["O", 0.9036, 0.0646, 0.8858], ["O", 0.1621, 0.1166, 0.8518], ["Lu", 0.6515, 0.8601, 0.8594], ["Lu", 0.8755, 0.0372, 0.7374], ["O", 0.3083, 0.5124, 0.9077], ["Hf", 0.5106, 0.0393, 0.8774], ["O", 0.0279, 0.0095, 0.9585], ["O", 0.6401, 0.3112, 0.653], ["Lu", 0.0191, 0.8181, 0.6861], ["O", 0.9384, 0.2048, 0.8259], ["O", 0.976, 0.5031, 0.9575], ["O", 0.3551, 0.2293, 0.713], ["O", 0.1503, 0.8004, 0.8288], ["Lu", 0.3447, 0.8035, 0.808], ["O", 0.8413, 0.1636, 0.9597], ["O", 0.5036, 0.9973, 0.9599], ["Hf", 0.9588, 0.6012, 0.7424], ["O", 0.9715, 0.9969, 0.7752], ["O", 0.4503, 0.1257, 0.8476], ["Lu", 0.6739, 0.9781, 0.6802], ["O", 0.8406, 0.639, 0.7114], ["O", 0.3316, 0.1718, 0.6569], ["O", 0.7817, 0.7835, 0.8735], ["Lu", 0.9905, 0.6946, 0.9305], ["O", 0.6908, 0.0778, 0.8519], ["Hf", 0.6611, 0.4989, 0.9388], ["O", 0.1583, 0.8312, 0.9588], ["O", 0.3279, 0.666, 0.658], ["Lu", 0.4761, 0.7062, 0.7428], ["O", 0.2792, 0.6032, 0.715], ["Lu", 0.4746, 0.2066, 0.8039], ["Lu", 0.6669, 0.5599, 0.8666], ["Hf", 0.9862, 0.9466, 0.8702], ["O", 0.0582, 0.8654, 0.899], ["O", 0.2349, 0.8605, 0.7683], ["O", 0.2298, 0.3728, 0.8098], ["Lu", 0.1492, 0.5095, 0.9331], ["O", 0.9918, 0.5245, 0.7825], ["O", 0.5108, 0.007, 0.7972], ["Hf", 0.0459, 0.632, 0.8582], ["O", 0.6713, 0.6229, 0.8082], ["O", 0.8218, 0.6605, 0.9601], ["O", 0.123, 0.9911, 0.7173], ["Lu", 0.799, 0.298, 0.9359], ["O", 0.1811, 0.8196, 0.6595], ["O", 0.8376, 0.6643, 0.6565], ["O", 0.3712, 0.9888, 0.7068], ["O", 0.058, 0.2062, 0.7134], ["Hf", 0.7107, 0.1008, 0.8066], ["O", 0.8589, 0.5945, 0.8451], ["Hf", 0.4823, 0.1641, 0.6792], ["O", 0.9215, 0.7234, 0.7758], ["Lu", 0.3468, 0.5115, 0.6818], ["O", 0.6647, 0.3481, 0.9607], ["O", 0.5017, 0.6333, 0.8523], ["O", 0.9559, 0.4217, 0.8526], ["O", 0.7002, 0.1988, 0.8964], ["O", 0.1305, 0.6447, 0.8984], ["Hf", 0.1693, 0.1507, 0.6878], ["O", 0.1543, 0.34, 0.9586], ["Hf", 0.7265, 0.2591, 0.7423], ["O", 0.4345, 0.8577, 0.8512], ["Hf", 0.8737, 0.2289, 0.8708], ["O", 0.5107, 0.016, 0.6577], ["O", 0.4989, 0.8458, 0.7087], ["Lu", 0.8034, 0.4697, 0.679], ["O", 0.1947, 0.1816, 0.9102], ["Lu", 0.3595, 0.2235, 0.8737], ["O", 0.4888, 0.383, 0.8398], ["O", 0.5167, 0.5157, 0.6586], ["Hf", 0.7897, 0.8181, 0.7911], ["Hf", 0.2996, 0.7751, 0.6921], ["O", 0.6944, 0.8303, 0.7562], ["O", 0.3829, 0.0715, 0.9026], ["Lu", 0.339, 0.3674, 0.9342], ["Lu", 0.0664, 0.4247, 0.8119], ["O", 0.3429, 0.201, 0.9613], ["O", 0.8098, 0.1633, 0.7676], ["O", 0.5206, 0.8565, 0.9005], ["O", 0.978, 0.3231, 0.9096], ["Lu", 0.3434, 0.6563, 0.8747], ["O", 0.4094, 0.6588, 0.7891], ["O", 0.1717, 0.3252, 0.6617], ["O", 0.7702, 0.1476, 0.7123], ["O", 0.8019, 0.5405, 0.9065], ["Lu", 0.5343, 0.3963, 0.7374], ["Lu", 0.9688, 0.3028, 0.687], ["O", 0.5109, 0.5117, 0.9615], ["O", 0.5168, 0.5664, 0.7174], ["O", 0.6466, 0.809, 0.6539], ["O", 0.2026, 0.6043, 0.838], ["Lu", 0.0964, 0.1488, 0.8105], ["Hf", 0.5017, 0.835, 0.944], ["O", 0.3267, 0.6709, 0.9601], ["O", 0.0422, 0.0004, 0.6591], ["O", 0.2452, 0.0867, 0.7878]]}, "definitions": "The barrier for holes is the channel's valence edge less the insulator's, and that for electrons is the insulator's conduction edge less the channel's. By our own rule, the glass's valence edge passes over one filled level for every 20 anions, which in oxides usually puts it 0.2 to 0.7 eV under the highest, and with nitrogen can put it further. Its conduction edge passes over up to as many empty levels that are spread over fewer than ten atoms.", "run_times": ["r²SCAN and HSE06 on the channel's crystal (4 atoms): 11 s on 16 vCPUs (Intel Xeon).", "melt, quench and vibrations of the glass with PET-MAD, 6 runs (100 atoms): 802 to 2,459 s each on 4 vCPUs (AMD EPYC, Intel Xeon).", "r²SCAN relaxation of the glass in the DFT code, 6 runs (100 atoms): 133 to 965 s each on 16 vCPUs (AMD EPYC, Intel Xeon).", "levels of the glass in the DFT code, once with HSE06 and twice with dielectric-dependent PBE0, 6 runs (100 atoms): 491 to 914 s each on 16 vCPUs (AMD EPYC).", "melt and quench of the insulator on the channel with PET-MAD, 10 runs (285 atoms): 1,176 to 3,725 s each on 16 vCPUs (AMD EPYC, Intel Xeon).", "r²SCAN relaxation of the stack in the DFT code, 10 runs (375 atoms): 430 to 641 s each on 16 vCPUs (AMD EPYC, Intel Xeon)."]}